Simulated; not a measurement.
{"material": "amorphous SiO₂/largely crystalline HfO₂ with an oxide layer of 75% Li and 25% Dy", "family": "dipole layers between amorphous silica and largely crystalline hafnia", "design": {"dopant": "Li", "codopant": "Dy", "share": 25}, "added_cations_1e14_per_cm2": {"Dy": 1.81, "Li": 5.44}, "method": "Learned potentials made this structure. NEP89 quenched the two films, and PET-MAD relaxed them, and then, with every mass set to 25 u, melted the middle of the stack at 5000 K, held it at 3200 K for 4.5 ps, cooled it to 1400 K in 9 ps and then to 100 K, and relaxed it. r²SCAN in our DFT code at 500 eV (PAW, Γ point, dipole correction) then relaxed it for up to 12 steps, towards 0.12 eV/Å. Atoms tagged 0 stayed where the potentials put them, and those tagged 2 moved as one body. The undoped stacks' and crystalline oxides' values were calculated beforehand in our DFT code, with the same PAW files. A threshold shift is the vacuum step of a blank, which is the same stack with a layer of HfO₂, less this stack's. The learned potential is poor for open 4f shells, so it melted Y in place of Dy, and only the DFT relaxation tells the two apart. There Dy is trivalent, with its 4f electrons held in the core, so their levels are left out of the gap.", "check_against_measurements": "This method missed its check: for six elements, differences between mean shifts were 0.32 V off, where 0.25 was allowed and predicting no change gives 0.44. That supports a large change's direction, and not its size. The other quantities are unchecked. Measured with Dy alone, in other stacks: about −0.25 V from a 1 nm cap, of which an unknown share reached the interface (Van Elshocht et al., Journal of Vacuum Science and Technology B 27, 209, 2009). No measured shift was compared for Li.", "limits": "There is no silicon channel, gate metal or fixed charge, and the layer was put at the interface by hand. The potentials have no explicit long-range electrostatics. PET-MAD's energies favour large dipoles more than r²SCAN's do, so it probably exaggerates differences between layers. The slab's free faces can set its gap. The melt's height is fixed by an assumed volume for each oxide, which the added thickness mostly repeats.", "note": "This is one small glass. Its step scatters from glass to glass by 0.6 to 1.2 V, depending on the layer, so only the mean of many is a prediction. A state's shares are as our DFT code divides it among the atoms, and another division would give other shares.", "caution": "Some of these results are doubtful; see the notes after them.", "zero_of_the_shifts": "The blank only adds HfO₂ to HfO₂, which should shift nothing, yet its vacuum step lies 0.26 ± 0.05 V from that of the stack with no layer, for an unknown cause. So the zero of these shifts is unsure by about that much, and those from the blank were mostly more negative than the measured ones.", "threshold_shift_of_all_cells_V": {"mean": -0.707, "standard_error": 0.075, "cells": 128, "mean_from_the_stack_with_no_layer": -0.443}, "r2SCAN": {"vacuum_step_hafnia_less_silica_eV": -0.423, "slab_gap_eV": 4.366, "highest_filled_state_shares": {"O": 0.95, "Si": 0.0, "Hf": 0.05, "Dy": 0.0, "Li": 0.0}, "lowest_empty_state_shares": {"O": 0.63, "Si": 0.29, "Hf": 0.03, "Dy": 0.02, "Li": 0.04}, "threshold_shift_V": -1.257, "largest_force_left_eV_per_angstrom": 0.094, "dopants": {"Dy": {"effective_coordination_number": 5.12, "oxygen_bond_angstrom": 2.263, "share_of_its_oxygens_on_Si": 0.83, "share_of_its_oxygens_on_Hf": 0.33}, "Li": {"effective_coordination_number": 2.63, "oxygen_bond_angstrom": 1.908, "share_of_its_oxygens_on_Si": 0.67, "share_of_its_oxygens_on_Hf": 0.4}}, "Si_O_Si_bridges": 39, "oxygens_on_one_Si": 18, "O_O_bonds": 0}, "structure_from_the_learned_potentials": {"cell_angstrom": [10.5, 10.5, 28.0], "elements": "O O Si O O Si O Si Si O O O Si O O O O O O O O O O Si O O O O O Si Si O Si Si O O O O Si O O O O Si Si O Si Si Si O O Si Si O Si O O O Si O O O Si O Si O O Si O O O Si O O Hf O O O Hf O Hf O O O O O O Hf O O Hf O O O O O Hf O Hf O Hf O Hf O Hf Hf O Hf Hf Hf O Hf O O Hf O O Hf O Hf O Hf O O O O O O O O Hf Hf O Hf O O O O Hf O Hf O O O O O Dy Li Li O Li O Li O Li Li Dy O", "tags": "10111001000001111011110001100110010111100010001010000010110100100001101012122121121112211211112112221122221222212121212211221221111211122221121211111111111111", "positions_angstrom": [[7.032, 6.582, 11.35], [4.267, 9.809, 8.909], [7.728, 4.452, 14.286], [5.744, 2.906, 16.729], [7.434, 9.082, 11.514], [1.011, 0.326, 6.862], [6.202, 9.382, 6.988], [7.068, 0.215, 11.739], [4.406, 6.244, 7.33], [1.91, 1.123, 5.76], [3.037, 5.492, 7.721], [6.726, 3.792, 5.301], [10.164, 8.204, 6.749], [1.198, 6.568, 10.032], [0.796, 10.105, 13.069], [2.415, 10.195, 10.74], [8.597, 0.778, 11.544], [7.624, 4.59, 7.719], [3.75, 1.63, 9.615], [2.105, 7.756, 12.481], [0.776, 4.618, 11.81], [0.255, 2.669, 13.582], [8.337, 10.475, 7.979], [10.288, 6.881, 9.29], [7.386, 8.302, 9.027], [1.958, 4.085, 9.506], [6.584, 0.393, 13.242], [5.408, 3.419, 7.582], [9.9, 5.67, 8.284], [4.964, 2.191, 10.572], [1.18, 8.606, 13.592], [10.489, 1.35, 7.567], [3.357, 1.663, 6.287], [1.802, 5.172, 10.698], [8.288, 2.269, 6.647], [9.035, 3.342, 11.547], [3.736, 3.328, 15.091], [8.395, 3.714, 15.545], [7.655, 7.78, 10.51], [9.252, 4.658, 5.797], [2.946, 2.609, 7.568], [0.332, 9.541, 6.136], [7.235, 5.975, 14.674], [2.288, 4.052, 7.896], [7.985, 3.82, 6.329], [8.599, 2.178, 9.283], [9.364, 1.987, 10.728], [4.647, 9.438, 7.368], [2.987, 0.188, 9.339], [0.233, 6.815, 6.114], [1.908, 10.267, 8.086], [6.268, 4.406, 8.572], [8.918, 1.454, 7.885], [4.84, 5.424, 5.964], [10.11, 3.856, 12.653], [10.433, 8.205, 8.363], [1.076, 10.257, 16.616], [5.874, 3.592, 10.015], [7.622, 9.087, 7.642], [9.265, 7.312, 10.493], [4.16, 0.255, 6.515], [5.475, 5.844, 8.539], [4.367, 2.304, 16.178], [4.175, 7.852, 7.121], [10.364, 5.351, 6.752], [8.543, 8.26, 6.589], [1.026, 4.237, 6.895], [3.084, 6.477, 12.909], [10.255, 7.9, 13.8], [4.233, 2.712, 5.371], [6.093, 0.983, 10.697], [5.255, 3.833, 5.986], [3.372, 9.933, 17.888], [6.762, 0.898, 22.639], [6.418, 2.79, 18.571], [6.765, 4.398, 22.649], [1.51, 0.896, 22.64], [0.756, 5.411, 16.494], [2.806, 9.638, 22.27], [0.494, 2.662, 16.76], [4.464, 6.171, 18.18], [9.532, 2.646, 20.88], [9.193, 6.021, 17.841], [8.265, 3.241, 18.324], [4.534, 6.855, 13.484], [9.203, 7.898, 22.692], [6.81, 6.144, 20.687], [2.544, 4.842, 15.74], [5.423, 4.48, 19.052], [6.806, 9.648, 20.682], [1.044, 6.164, 18.395], [0.824, 0.918, 19.03], [0.281, 7.998, 19.004], [5.254, 7.892, 19.076], [6.811, 2.654, 20.685], [0.344, 4.243, 19.0], [9.489, 4.202, 17.135], [1.558, 6.142, 20.687], [2.808, 2.642, 22.273], [6.762, 7.899, 22.641], [1.509, 9.557, 18.533], [3.963, 6.1, 16.149], [8.058, 9.644, 22.266], [4.278, 9.64, 20.88], [0.144, 0.896, 21.166], [8.059, 2.644, 22.27], [7.152, 8.487, 14.634], [8.059, 6.145, 22.272], [2.807, 6.14, 22.275], [0.144, 7.895, 21.166], [3.952, 7.892, 22.697], [0.344, 1.229, 15.318], [3.956, 4.39, 22.699], [2.259, 8.636, 14.805], [5.393, 7.892, 21.17], [6.648, 3.789, 13.357], [4.281, 6.142, 20.887], [5.417, 9.632, 18.118], [1.51, 7.892, 22.642], [0.147, 4.395, 21.17], [8.992, 0.453, 14.931], [7.047, 10.38, 15.182], [9.203, 0.892, 22.691], [9.53, 9.646, 20.874], [2.669, 7.314, 18.238], [3.951, 0.887, 22.693], [1.561, 2.652, 20.686], [7.078, 10.013, 17.138], [3.211, 2.04, 17.312], [2.742, 4.646, 18.036], [3.094, 10.099, 15.815], [5.398, 4.394, 21.174], [4.176, 2.449, 11.952], [1.712, 2.722, 18.495], [0.424, 1.71, 10.779], [4.283, 2.644, 20.886], [1.557, 9.643, 20.683], [9.206, 4.393, 22.693], [5.392, 0.892, 21.167], [6.169, 6.598, 17.098], [5.544, 7.165, 15.264], [1.514, 4.395, 22.648], [5.554, 0.963, 19.021], [9.531, 6.145, 20.883], [3.157, 5.647, 11.461], [4.834, 0.867, 15.526], [1.991, 1.319, 12.227], [6.23, 4.853, 11.789], [5.066, 2.848, 13.543], [2.258, 5.581, 13.962], [9.492, 10.47, 13.059], [9.154, 4.952, 13.438], [7.975, 7.091, 16.976], [2.226, 1.036, 14.621], [2.028, 8.377, 10.743], [8.121, 5.961, 19.34], [8.367, 7.202, 13.245], [4.853, 8.898, 16.08]]}, "structure_after_r2SCAN": {"cell_angstrom": [10.5, 10.5, 28.0], "elements": "O O Si O O Si O Si Si O O O Si O O O O O O O O O O Si O O O O O Si Si O Si Si O O O O Si O O O O Si Si O Si Si Si O O Si Si O Si O O O Si O O O Si O Si O O Si O O O Si O O Hf O O O Hf O Hf O O O O O O Hf O O Hf O O O O O Hf O Hf O Hf O Hf O Hf Hf O Hf Hf Hf O Hf O O Hf O O Hf O Hf O Hf O O O O O O O O Hf Hf O Hf O O O O Hf O Hf O O O O O Dy Li Li O Li O Li O Li Li Dy O", "tags": "10111001000001111011110001100110010111100010001010000010110100100001101012122121121112211211112112221122221222212121212211221221111211122221121211111111111111", "positions_angstrom": [[7.053, 6.608, 11.343], [4.267, 9.809, 8.909], [7.724, 4.588, 14.243], [5.793, 3.256, 16.634], [7.501, 9.12, 11.498], [1.011, 0.326, 6.862], [6.202, 9.382, 6.988], [7.101, 0.244, 11.727], [4.406, 6.244, 7.33], [1.91, 1.123, 5.76], [3.037, 5.492, 7.721], [6.726, 3.792, 5.301], [10.164, 8.204, 6.749], [1.229, 6.615, 9.976], [0.826, 10.251, 12.99], [2.418, 10.306, 10.725], [8.613, 0.862, 11.578], [7.624, 4.59, 7.719], [3.827, 1.654, 9.552], [2.119, 7.912, 12.415], [0.775, 4.721, 11.76], [0.213, 2.824, 13.525], [8.337, 10.475, 7.979], [10.288, 6.881, 9.29], [7.386, 8.302, 9.027], [2.001, 4.114, 9.514], [6.562, 0.388, 13.207], [5.408, 3.419, 7.582], [9.9, 5.67, 8.284], [5.007, 2.199, 10.552], [1.221, 8.773, 13.544], [10.489, 1.35, 7.567], [3.357, 1.663, 6.287], [1.839, 5.244, 10.676], [8.288, 2.269, 6.647], [9.016, 3.45, 11.479], [3.77, 3.618, 15.0], [8.474, 3.94, 15.496], [7.677, 7.798, 10.51], [9.252, 4.658, 5.797], [2.946, 2.609, 7.568], [0.332, 9.541, 6.136], [7.169, 6.097, 14.564], [2.288, 4.052, 7.896], [7.985, 3.82, 6.329], [8.599, 2.178, 9.283], [9.364, 2.056, 10.726], [4.647, 9.438, 7.368], [3.012, 0.232, 9.322], [0.233, 6.815, 6.114], [1.908, 10.267, 8.086], [6.268, 4.406, 8.572], [8.918, 1.454, 7.885], [4.84, 5.424, 5.964], [10.082, 3.997, 12.586], [10.433, 8.205, 8.363], [1.12, 10.548, 16.538], [5.932, 3.597, 10.009], [7.622, 9.087, 7.642], [9.287, 7.321, 10.494], [4.16, 0.255, 6.515], [5.475, 5.844, 8.539], [4.415, 2.628, 16.109], [4.175, 7.852, 7.121], [10.364, 5.351, 6.752], [8.543, 8.26, 6.589], [1.026, 4.237, 6.895], [3.109, 6.646, 12.854], [10.303, 8.057, 13.786], [4.233, 2.712, 5.371], [6.13, 0.988, 10.662], [5.255, 3.833, 5.986], [3.424, 10.269, 17.769], [6.776, 1.269, 22.541], [6.448, 3.152, 18.485], [6.78, 4.768, 22.551], [1.525, 1.267, 22.542], [0.786, 5.743, 16.418], [2.821, 10.009, 22.173], [0.56, 3.005, 16.669], [4.478, 6.517, 18.11], [9.546, 3.016, 20.782], [9.19, 6.372, 17.724], [8.299, 3.541, 18.234], [4.544, 7.083, 13.414], [9.218, 8.268, 22.594], [6.824, 6.515, 20.59], [2.569, 5.109, 15.722], [5.445, 4.839, 18.96], [6.821, 10.018, 20.584], [1.053, 6.537, 18.307], [0.866, 1.265, 18.93], [0.282, 8.364, 18.912], [5.273, 8.248, 18.979], [6.826, 3.025, 20.588], [0.359, 4.599, 18.902], [9.525, 4.542, 17.085], [1.573, 6.513, 20.59], [2.823, 3.012, 22.175], [6.777, 8.27, 22.543], [1.556, 9.885, 18.445], [3.969, 6.41, 16.087], [8.073, 10.015, 22.168], [4.293, 10.011, 20.782], [0.159, 1.266, 21.068], [8.074, 3.014, 22.172], [7.324, 8.623, 14.714], [8.073, 6.515, 22.175], [2.822, 6.51, 22.177], [0.158, 8.265, 21.069], [3.966, 8.262, 22.6], [0.358, 1.516, 15.288], [3.971, 4.761, 22.602], [2.314, 8.87, 14.739], [5.407, 8.263, 21.072], [6.71, 3.811, 13.324], [4.296, 6.513, 20.789], [5.456, 9.993, 18.055], [1.525, 8.262, 22.545], [0.162, 4.766, 21.072], [9.019, 0.673, 14.894], [7.102, 10.552, 15.16], [9.218, 1.263, 22.593], [9.545, 10.017, 20.776], [2.669, 7.702, 18.147], [3.966, 1.257, 22.595], [1.576, 3.022, 20.588], [7.147, 10.299, 17.112], [3.261, 2.434, 17.259], [2.76, 5.019, 17.986], [3.143, 10.368, 15.712], [5.412, 4.765, 21.076], [4.199, 2.48, 11.906], [1.736, 3.067, 18.425], [0.425, 1.823, 10.746], [4.298, 3.015, 20.788], [1.572, 10.013, 20.586], [9.221, 4.764, 22.596], [5.407, 1.263, 21.07], [6.196, 6.894, 17.025], [5.57, 7.403, 15.19], [1.529, 4.765, 22.55], [5.58, 1.328, 18.924], [9.546, 6.515, 20.786], [3.175, 5.75, 11.44], [4.858, 1.175, 15.488], [2.002, 1.456, 12.194], [6.537, 4.776, 11.668], [4.996, 3.101, 13.488], [2.273, 5.781, 13.92], [9.533, 10.583, 13.1], [9.129, 5.11, 13.343], [8.008, 7.5, 16.818], [2.223, 1.285, 14.531], [1.954, 8.505, 10.685], [8.105, 6.451, 19.215], [8.414, 7.344, 13.241], [4.955, 9.213, 15.934]]}, "notes_on_the_results": {"known_limit": "Where our DFT code holds a lanthanide's 4f shell in the core, it uses pslibrary's PAW files with an added f projector. That projector was set by agreement with VASP, so a repeat in VASP isn't wholly independent. "}, "run_times": ["melt and quench of 2 cells with the learned potential PET-MAD, 64 runs (158 atoms): 2,567 to 4,824 s each on 4 vCPUs (AMD EPYC, Intel Xeon).", "r²SCAN relaxation in our DFT code, 128 runs (158 atoms): 110 to 700 s each on 16 vCPUs (AMD EPYC, Intel Xeon).", "HSE06 single point in our DFT code, 4 runs (158 atoms): 462 to 659 s each on 16 vCPUs (AMD EPYC)."]}